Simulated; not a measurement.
{"formula": "ZrCoSb", "space_group": "F-43m", "property": "formation and cohesive energy", "units": {"formation energy": "eV per atom", "cohesive energy": "eV per atom"}, "notes": ["These energies are for 0 K, without zero-point motion, and without spin–orbit coupling unless their method names it.", "The starting structure is a calculated one from the Open Quantum Materials Database, with 3 atoms in the primitive cell.", "A method without structure_from relaxed the crystal itself. Its time sums all of its runs on this crystal, with any search of magnetic orders. A method with structure_from starts from that ground state, whose runs its time leaves out, and so does one with relaxed_again_from, which then relaxes the crystal by its own method. Runs on elements and free atoms, which many crystals share, are mostly left out too. Machines differ, so like runs' times can differ severalfold. K-points are counted before symmetry."], "calculated": {"the local density approximation": [{"method": "LDA", "program": "our DFT code", "notes": ["Its PAW files were made for PBE, and in tests two programs' LDA formation energies typically differed by 0.01 eV per atom, and by 0.02 in oxides."], "values": {"formation energy": -0.864}, "vCPU_hours": 0.029, "longest_run": "Our DFT code, LDA single point with band energies (3 atoms, 6×6×6 k-mesh, bands at 47 k-points): 5 s on 4 vCPUs (Intel Xeon)"}], "GGAs": [{"method": "BLYP", "program": "our DFT code", "values": {"formation energy": -0.684}, "vCPU_hours": 0.038, "longest_run": "Our DFT code, BLYP single point (3 atoms, 6×6×6 k-mesh, spin-polarised): 4 s on 4 vCPUs (Intel Xeon)"}, {"method": "PBE", "program": "our DFT code", "values": {"formation energy": -0.757}, "vCPU_hours": 0.037, "longest_run": "Our DFT code, PBE single point (3 atoms, 6×6×6 k-mesh, spin-polarised): 4 s on 4 vCPUs (Intel Xeon)"}, {"method": "PBEsol", "program": "our DFT code", "values": {"formation energy": -0.821}, "vCPU_hours": 0.036, "longest_run": "Our DFT code, PBEsol single point (3 atoms, 9×9×9 k-mesh): 5 s on 4 vCPUs (Intel Xeon)"}, {"method": "revPBE", "program": "our DFT code", "values": {"formation energy": -0.73}, "vCPU_hours": 0.034, "longest_run": "Our DFT code, revPBE single point with band energies (3 atoms, 6×6×6 k-mesh, bands at 47 k-points): 5 s on 4 vCPUs (Intel Xeon)"}, {"method": "RPBE", "program": "our DFT code", "values": {"formation energy": -0.72}, "vCPU_hours": 0.034, "longest_run": "Our DFT code, RPBE single point with band energies (3 atoms, 6×6×6 k-mesh, bands at 47 k-points): 4 s on 4 vCPUs (Intel Xeon)"}], "GGAs with dispersion forces": [{"method": "BEEF-vdW", "program": "VASP 6.6.1", "values": {"formation energy": -0.683}}, {"method": "optB86b-vdW", "program": "VASP 6.6.1", "values": {"formation energy": -0.772}}, {"method": "optB88-vdW", "program": "VASP 6.6.1", "values": {"formation energy": -0.758}}, {"method": "PBE+D3", "program": "our DFT code", "values": {"formation energy": -0.814}, "vCPU_hours": 0.034, "longest_run": "Our DFT code, PBE+D3 single point (3 atoms, 6×6×6 k-mesh, spin-polarised): 4 s on 4 vCPUs (Intel Xeon)"}, {"method": "rev-vdW-DF2", "program": "VASP 6.6.1", "values": {"formation energy": -0.769}}, {"method": "revPBE+D3", "program": "our DFT code", "values": {"formation energy": -0.833}, "vCPU_hours": 0.042, "longest_run": "Our DFT code, revPBE+D3 single point (3 atoms, 6×6×6 k-mesh, spin-polarised): 5 s on 4 vCPUs (Intel Xeon)"}, {"method": "rVV10", "program": "VASP 6.6.1", "values": {"formation energy": -0.666}}, {"method": "vdW-DF-cx", "program": "VASP 6.6.1", "values": {"formation energy": -0.79}}, {"method": "vdW-DF2", "program": "VASP 6.6.1", "values": {"formation energy": -0.588}}, {"method": "vdW-DF3-opt2", "program": "VASP 6.6.1", "values": {"formation energy": -0.774}}], "meta-GGAs": [{"method": "LAK", "program": "VASP 6.6.1", "values": {"formation energy": -0.568}}, {"method": "MS2", "program": "VASP 6.6.1", "values": {"formation energy": -0.721}, "notes_on_the_results": {"notes": ["Its formation energy is from hcp Zr (space group P6_3/mmc), ferromagnetic fcc Co (space group Fm-3m, not its usual form) and rhombohedral Sb (space group R-3m)."]}}, {"method": "OFR2", "program": "VASP 6.6.1", "notes": ["In our tests this functional took one or more elements, which it isn't run on, to energies that seem too low by over 0.1 eV per atom. A compound could do the same."], "values": {"formation energy": -0.814}}, {"method": "revTPSS", "program": "VASP 6.6.1", "notes": ["In our tests this functional took one or more elements, which it isn't run on, to energies that seem too low by over 0.1 eV per atom. A compound could do the same."], "values": {"formation energy": -0.778}}, {"method": "r²SCAN", "program": "our DFT code", "values": {"formation energy": -0.765, "cohesive energy": 5.09}, "vCPU_hours": 0.039, "longest_run": "Our DFT code, r²SCAN single point (3 atoms, 6×6×6 k-mesh, spin-polarised): 5 s on 4 vCPUs (Intel Xeon)", "notes_on_the_results": {"notes": ["Its formation energy is from ω-Zr (space group P6/mmm, lower in r²SCAN than its usual form), ferromagnetic fcc Co (space group Fm-3m, lower in r²SCAN than its usual form) and rhombohedral Sb (space group R-3m)."]}}, {"method": "r²SCAN", "program": "VASP 6.6.1", "values": {"formation energy": -0.76, "cohesive energy": 5.06}, "notes_on_the_results": {"notes": ["Its formation energy is from ω-Zr (space group P6/mmm, lower in r²SCAN than its usual form), ferromagnetic fcc Co (space group Fm-3m, lower in r²SCAN than its usual form) and rhombohedral Sb (space group R-3m)."]}}, {"method": "r²SCAN+D3", "program": "our DFT code", "values": {"formation energy": -0.795}, "vCPU_hours": 0.041, "longest_run": "Our DFT code, r²SCAN+D3 single point (3 atoms, 6×6×6 k-mesh, spin-polarised): 6 s on 4 vCPUs (Intel Xeon)"}, {"method": "r²SCAN+D4", "program": "our DFT code", "values": {"formation energy": -0.774}, "vCPU_hours": 0.038, "longest_run": "Our DFT code, r²SCAN+D4 single point (3 atoms, 6×6×6 k-mesh, spin-polarised): 6 s on 4 vCPUs (Intel Xeon)"}, {"method": "r²SCAN+rVV10", "program": "our DFT code", "values": {"formation energy": -0.777, "cohesive energy": 5.37}, "vCPU_hours": 0.046, "longest_run": "Our DFT code, r²SCAN+rVV10 single point (3 atoms, 6×6×6 k-mesh, spin-polarised): 6 s on 4 vCPUs (Intel Xeon)", "notes_on_the_results": {"notes": ["Its formation energy is from ω-Zr (space group P6/mmm, lower in r²SCAN+rVV10 than its usual form), ferromagnetic fcc Co (space group Fm-3m, lower in r²SCAN+rVV10 than its usual form) and rhombohedral Sb (space group R-3m)."]}}, {"method": "r²SCAN+rVV10, corrected for spin–orbit coupling", "program": "our DFT code", "structure_from": "r²SCAN+rVV10", "spin_orbit_shift_from": {"formation energy": "r²SCAN+rVV10+SOC in our DFT code"}, "values": {"formation energy": -0.776}, "vCPU_hours": 0.0078, "longest_run": "Our DFT code, r²SCAN+rVV10+SOC single point with band energies (3 atoms, 5×5×5 k-mesh, bands at 9 k-points): 7 s on 4 vCPUs (Intel Xeon)", "notes_on_the_results": {"notes": ["Its formation energy is from ω-Zr (space group P6/mmm, lower in r²SCAN+rVV10 than its usual form), ferromagnetic fcc Co (space group Fm-3m, lower in r²SCAN+rVV10 than its usual form) and rhombohedral Sb (space group R-3m)."]}}, {"method": "r²SCAN, corrected for spin–orbit coupling", "program": "our DFT code", "structure_from": "r²SCAN", "spin_orbit_shift_from": {"formation energy": "r²SCAN+SOC in our DFT code"}, "values": {"formation energy": -0.763}, "vCPU_hours": 0.0044, "longest_run": "Our DFT code, r²SCAN+SOC single point with band energies (3 atoms, 5×5×5 k-mesh, bands at 9 k-points): 4 s on 4 vCPUs (AMD EPYC)", "notes_on_the_results": {"notes": ["Its formation energy is from ω-Zr (space group P6/mmm, lower in r²SCAN than its usual form), ferromagnetic fcc Co (space group Fm-3m, lower in r²SCAN than its usual form) and rhombohedral Sb (space group R-3m)."]}}], "hybrid functionals": [{"method": "HSE06", "program": "our DFT code", "values": {"formation energy": -0.679}, "vCPU_hours": 0.5, "longest_run": "Our DFT code, HSE06 single point (3 atoms, 5×5×5 k-mesh, spin-polarised): 28 s on 16 vCPUs (Intel Xeon)"}, {"method": "HSE06+D3", "program": "our DFT code", "values": {"formation energy": -0.78}, "vCPU_hours": 0.4, "longest_run": "Our DFT code, HSE06+D3 relaxation (3 atoms, 5×5×5 k-mesh, 4 steps): 29 s on 16 vCPUs (Intel Xeon)"}, {"method": "HSEsol", "program": "our DFT code", "values": {"formation energy": -0.749}, "vCPU_hours": 1.1, "longest_run": "Our DFT code, HSEsol single point with band energies (3 atoms, 7×7×7 k-mesh, bands at 4 k-points): 81 s on 16 vCPUs (AMD EPYC)"}, {"method": "PBE0", "program": "our DFT code", "values": {"formation energy": -0.702}, "vCPU_hours": 0.41, "longest_run": "Our DFT code, PBE0 single point (3 atoms, 5×5×5 k-mesh, spin-polarised): 22 s on 16 vCPUs (Intel Xeon)"}, {"method": "r²SCAN0", "program": "our DFT code", "values": {"formation energy": -0.632}, "vCPU_hours": 0.74, "longest_run": "Our DFT code, r²SCAN0 relaxation (3 atoms, 5×5×5 k-mesh, spin-polarised, 4 steps): 34 s on 16 vCPUs (Intel Xeon)", "notes_on_the_results": {"notes": ["Its formation energy is from ω-Zr (space group P6/mmm; r²SCAN0 puts this form 18 meV per atom lower than hcp Zr), hcp Co (space group P6_3/mmc, antiferromagnetic in the lowest state that our search found in r²SCAN0, unlike the real metal) and rhombohedral Sb (space group R-3m)."]}}, {"method": "r²SCANh", "program": "our DFT code", "values": {"formation energy": -0.728}, "vCPU_hours": 0.44, "longest_run": "Our DFT code, r²SCANh single point with band energies (3 atoms, 7×7×7 k-mesh, bands at 4 k-points): 29 s on 16 vCPUs (Intel Xeon)"}, {"method": "HSE06, corrected for spin–orbit coupling", "program": "our DFT code", "structure_from": "HSE06", "spin_orbit_shift_from": {"formation energy": "r²SCAN+SOC in our DFT code"}, "values": {"formation energy": -0.677}, "vCPU_hours": 0.13, "longest_run": "Our DFT code, HSE06+SOC single point with band energies (3 atoms, 4×4×4 k-mesh, bands at 1 k-point): 28 s on 16 vCPUs (AMD EPYC)"}]}, "without_a_value": [{"methods": ["AM05 in VASP"], "why": "It gave no result. The electrons did not reach self-consistency."}, {"methods": ["PBE+U in our DFT code"], "why": "It ran, and gave no value of this that we count."}, {"methods": ["B3LYP in our DFT code"], "why": "It ran, and gave no value of this that we count. Its report says: Elemental Sb couldn't be calculated in B3LYP, so there is no formation energy."}, {"methods": ["SCAN in VASP"], "why": "Our set-up doesn't run it."}]}